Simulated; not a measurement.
{"formula": "Rb2AgBrCl3", "space_group": "Amm2", "property": "magnetic ordering temperature, exchange couplings and magnons", "method": {"name": "r²SCAN+rVV10 fit to collinear orders' energies, with a classical Monte Carlo", "program": "The DFT code and UppASD 6.0.2", "known_error": "Our tests had too few crystals with such spins to give its error."}, "notes": ["The couplings are from the energies of collinear orders, with the relaxed crystal held. 12 runs were made, in cells of up to 28 atoms. The k-meshes have 27 to 48 points.", "The magnons are from linear spin-wave theory without anisotropy.", "The Curie–Weiss temperature is much rougher than an ordering temperature, and can have the wrong sign where couplings compete.", "A coupling's neighbours are the number of such pairs that an atom of its first site has, on average.", "With the same couplings, quantum spins S would have mean-field and Curie–Weiss temperatures (S + 1)/S times as large as these classical ones.", "The remaining notes are on the crystal's structure and ground state.", "Without a U, the gap in r²SCAN+rVV10 of a compound with moments on an open d shell can be several times too narrow.", "r²SCAN+rVV10 can choose the wrong magnetic order, or give one to a crystal that really has none."], "structure": {"cell": {"a": 4.204, "b": 10.802, "c": 10.275}, "sites": [["Rb", "4d", 0, 0.2394, 0], ["Ag", "2b", 0.5, 0, 0.2535], ["Br", "2b", 0.5, 0, 0.5029], ["Cl", "2b", 0.5, 0, 0.0138], ["Cl", "4e", 0.5, 0.2258, 0.2521]], "relaxed_in": "r²SCAN+rVV10", "starting_structure": "a calculated one from the Open Quantum Materials Database"}, "values": {"neel_temperature_K": 68, "mean_field_temperature_K": 112, "curie_weiss_temperature_K": -112, "model_keeps_the_order": true, "magnon_bandwidth_meV": 59, "fastest_magnon_speed_km_per_s": 47, "slowest_magnon_speed_km_per_s": 7.9, "mean_spins_with_what_they_induce_μB": {"Ag": 1.0}, "chief_couplings": [{"pair": "Ag–Ag", "distance_Å": 4.2, "neighbours": 2, "spins": "opposed", "J_meV": -0.64}, {"pair": "Ag–Ag", "distance_Å": 7.45, "neighbours": 4, "spins": "opposed", "J_meV": -6.94}]}, "ground_state": {"method": "r²SCAN+rVV10", "program": "dft", "energy_above_hull_meV_per_atom": 52, "magnetic_order": "antiferromagnetic"}, "notes_on_the_results": {"notes": ["They are fitted to E = −Σ J e·e over pairs of unit vectors, so a positive J favours parallel spins. There are 3 couplings, out to 8.4 Å, which take in those of longer bonds. Of the couplings, 1 is too small to tell from none, and taken as none. The fit misses the energies by 0.27 meV per spin, where those energies span 29 meV per spin. Divalent silver is like divalent copper, for which KCuF₃ came out over four times too warm, and it has hardly been tested here.", "All of one atom's couplings add up to: Ag +29.0 meV. In such a sum each counts as positive where it favours this order. In the model, parallel spins lie 29 meV per spin above this order, with the structure held.", "In the model this order is stable against every small turn, so no spiral, canting or other order lies lower."]}, "run_times": {"this_property": ["r²SCAN+rVV10 single point, 10 runs (spin-polarised): from 6 s (14 atoms, 48 k-points) to 38 s (28 atoms, 32 k-points) on 16 vCPUs, summing to 3.1 min.", "r²SCAN+rVV10 single point, 2 runs (14 atoms, 40 k-points, spin-polarised): 55 to 57 s each on 4 vCPUs (Intel Xeon).", "UppASD, classical Heisenberg Monte Carlo temperature scan with the model's ground state and spin waves (2 spins and 6 couplings per cell, supercells of some thousands of spins): 19 s on 16 vCPUs (AMD EPYC).", "Together these used 62 vCPU-minutes."]}}